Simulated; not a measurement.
{"formula": "Ti11Se4", "space_group": "C2/m", "property": "phonon spectrum", "method": {"name": "harmonic phonons by finite displacements in r²SCAN", "program": "The DFT code for the forces and phonopy 4.13 for the interpolation, with our own scripts for the force constants and sums", "known_error": "In our tests on crystals that r²SCAN makes magnetic metals, the highest optical frequency at Γ, without any longitudinal shift, was typically 4% from the measured one and at worst 19% (12 crystals), but it gave a stable ferromagnet (hcp Co) a large imaginary mode in two programs."}, "notes": ["The force constants are from frozen waves at 8 distinct wavevectors, on a superlattice that is at least 6 Å across. The softest waves were calculated again with more k-points.", "Its magnetic state has less symmetry than its space group, as has any distortion that comes with it, which can split modes, and where it makes two kinds of one named point, the softer is listed.", "The electrons are smeared by 0.15 eV, which weakens any anomaly that comes from the Fermi surface.", "On a superlattice under 10 Å across the displacements may be off by 5% or more, since it has few of the long waves on which they rest.", "The sums over the modes are given whether or not the crystal survives to each temperature, and leave out anharmonicity, thermal expansion, the electrons' part and the spins' part.", "The k-points can move a metal's low modes far: in our tests a denser mesh raised one by half in one metal, and made a large imaginary one real in another.", "The spectrum is that of this magnetic state, and weak moments that the real metal lacks could hide an instability.", "An instability that the Fermi surface causes between the calculated wavevectors could be missed, as could a weak one to a uniform strain.", "The Debye temperature is that of a Debye spectrum with the same mean frequency, and can lie far from the usual one, which rests on the sound waves.", "Wavevectors q are in the reciprocal axes of the conventional cell.", "The remaining notes are on the crystal's structure and ground state.", "r²SCAN can give a metal moments that are too large, or that the real one lacks, and can choose the wrong order."], "caution": "Some of these results are doubtful; see the notes after them.", "values": {"has_imaginary_modes": false, "highest_frequency_cm-1": 327, "optical_frequencies_at_gamma_cm-1": [66, 67, 75, 75, 85, 86, 90, 91, 93, 98, 103, 108, 109, 111, 112, 115, 119, 120, 120, 130, 132, 132, 133, 134, 138, 139, 140, 145, 145, 146, 148, 148, 150, 150, 151, 153, 156, 158, 160, 164, 171, 171, 171, 174, 176, 176, 179, 180, 180, 182, 182, 183, 185, 186, 187, 190, 195, 197, 200, 200, 201, 205, 206, 209, 211, 211, 211, 213, 216, 217, 218, 218, 218, 224, 225, 226, 226, 227, 230, 231, 233, 234, 235, 236, 239, 240, 240, 241, 242, 242, 243, 244, 245, 247, 249, 249, 251, 254, 254, 254, 255, 256, 257, 259, 259, 263, 263, 264, 266, 267, 268, 269, 270, 274, 276, 276, 282, 284, 287, 288, 289, 290, 294, 295, 297, 298, 300, 304, 309, 310, 318, 318], "frequencies_at_zone_boundary_cm-1": {"q = (0, 0, 1/2)": [34, 35, 39, 40, 59, 59, 81, 84, 86, 92, 92, 97, 99, 101, 102, 106, 106, 111, 116, 117, 123, 123, 128, 128, 131, 134, 135, 138, 143, 144, 144, 146, 146, 147, 149, 151, 153, 154, 156, 159, 163, 164, 166, 168, 170, 171, 172, 175, 176, 177, 178, 178, 180, 182, 183, 185, 185, 186, 190, 190, 195, 198, 201, 201, 205, 209, 210, 210, 212, 213, 213, 213, 215, 219, 220, 221, 221, 224, 225, 229, 231, 231, 232, 232, 233, 234, 237, 237, 240, 241, 241, 241, 242, 244, 245, 247, 247, 248, 249, 250, 252, 253, 254, 256, 256, 256, 259, 259, 261, 262, 264, 267, 268, 268, 269, 270, 274, 276, 276, 281, 282, 284, 289, 291, 292, 295, 295, 297, 299, 300, 302, 308, 310, 318, 319], "q = (1, 0, 1/2)": [46, 47, 47, 49, 66, 72, 75, 78, 79, 86, 86, 86, 96, 103, 110, 113, 113, 116, 117, 121, 122, 122, 124, 125, 130, 132, 137, 137, 138, 139, 140, 140, 142, 144, 147, 147, 150, 151, 155, 159, 160, 161, 163, 166, 169, 171, 174, 178, 178, 180, 182, 183, 183, 185, 187, 187, 190, 192, 195, 197, 197, 198, 199, 200, 204, 206, 209, 210, 211, 211, 212, 216, 217, 217, 220, 220, 221, 224, 224, 226, 228, 230, 231, 233, 233, 234, 236, 236, 238, 239, 241, 242, 242, 243, 244, 245, 247, 247, 249, 253, 253, 254, 255, 257, 258, 258, 259, 260, 263, 263, 264, 265, 266, 268, 269, 271, 272, 275, 278, 280, 286, 286, 288, 289, 290, 291, 295, 297, 299, 300, 304, 309, 310, 318, 318], "q = (1, 0, 0)": [49, 51, 52, 53, 60, 64, 64, 75, 84, 85, 98, 98, 101, 105, 106, 107, 108, 109, 116, 119, 121, 122, 125, 125, 127, 129, 134, 134, 137, 137, 140, 141, 144, 147, 149, 150, 152, 156, 156, 159, 160, 163, 165, 167, 170, 172, 173, 176, 179, 179, 182, 182, 182, 186, 186, 186, 187, 192, 192, 194, 198, 200, 201, 204, 204, 205, 207, 208, 210, 210, 212, 217, 217, 218, 219, 221, 222, 224, 224, 226, 229, 231, 233, 233, 233, 235, 235, 236, 236, 238, 240, 242, 242, 244, 245, 247, 247, 248, 249, 253, 253, 253, 255, 257, 258, 258, 259, 260, 262, 264, 265, 265, 267, 268, 268, 270, 270, 277, 278, 281, 283, 284, 288, 289, 292, 294, 294, 297, 299, 300, 302, 308, 310, 318, 319], "q = (1/2, 1/2, 1/2)": [106, 116, 118, 124, 125, 125, 127, 129, 130, 134, 134, 135, 137, 138, 140, 142, 143, 144, 146, 146, 147, 148, 150, 152, 152, 154, 154, 157, 157, 158, 158, 159, 160, 162, 163, 164, 164, 165, 166, 167, 167, 169, 170, 172, 172, 174, 176, 176, 177, 179, 181, 183, 186, 186, 189, 191, 192, 196, 196, 199, 200, 200, 201, 201, 202, 207, 209, 209, 209, 212, 212, 217, 218, 219, 223, 224, 224, 226, 226, 228, 228, 230, 231, 231, 233, 234, 235, 238, 239, 240, 242, 243, 244, 244, 247, 248, 250, 251, 251, 253, 254, 254, 256, 257, 258, 258, 261, 262, 263, 265, 266, 268, 269, 270, 272, 272, 273, 274, 275, 276, 278, 281, 282, 283, 283, 287, 289, 292, 292, 295, 297, 301, 303, 327, 327], "q = (1/2, 1/2, 0)": [106, 115, 118, 123, 124, 126, 126, 129, 131, 132, 135, 136, 137, 138, 138, 142, 143, 144, 145, 146, 148, 148, 151, 151, 152, 152, 154, 155, 157, 158, 159, 159, 160, 162, 162, 163, 164, 165, 166, 167, 168, 169, 171, 171, 172, 173, 173, 177, 177, 180, 181, 183, 185, 187, 187, 190, 191, 196, 197, 199, 199, 200, 202, 202, 203, 207, 207, 208, 210, 211, 212, 216, 219, 221, 221, 224, 224, 226, 226, 227, 228, 230, 230, 233, 234, 234, 235, 239, 239, 240, 241, 243, 243, 246, 247, 247, 251, 252, 252, 253, 254, 254, 256, 256, 257, 258, 260, 261, 262, 264, 267, 268, 270, 270, 271, 273, 274, 274, 276, 276, 278, 280, 282, 282, 283, 286, 289, 293, 293, 295, 297, 301, 303, 327, 327]}, "dispersion_cm-1": {"(ζ, 0, 0)": {"ζ = 0": [0, 0, 0, 66, 67, 75, 75, 85, 86, 90, 91, 93, 98, 103, 108, 109, 111, "…", 304, 309, 310, 318, 318], "ζ = 1/2*": [26, 27, 44, 59, 66, 72, 74, 75, 80, 81, 93, 98, 104, 105, 108, "…", 303, 309, 310, 318, 319], "ζ = 1": [49, 51, 52, 53, 60, 64, 65, 75, 84, 85, 98, 98, 101, 105, 106, "…", 302, 308, 310, 318, 319]}, "(0, ζ, 0)": {"ζ = 0": [0, 0, 0, 66, 67, 75, 75, 85, 86, 90, 91, 93, 98, 103, 108, 109, 111, "…", 304, 309, 310, 318, 318], "ζ = 1/2*": [107, 116, 117, 123, 124, 126, 127, 129, 131, 133, 135, 135, 136, 138, 139, "…", 297, 301, 303, 326, 327], "ζ = 1": [49, 51, 52, 53, 60, 64, 65, 75, 84, 85, 98, 98, 101, 105, 106, "…", 302, 308, 310, 318, 319]}, "(0, 0, ζ)": {"ζ = 0": [0, 0, 0, 66, 67, 75, 75, 85, 86, 90, 91, 93, 98, 103, 108, 109, 111, "…", 304, 309, 310, 318, 318], "ζ = 1/4*": [17, 20, 30, 51, 58, 80, 81, 84, 88, 88, 90, 94, 97, 102, 104, "…", 303, 308, 310, 318, 318], "ζ = 1/2": [34, 35, 39, 40, 59, 59, 81, 84, 86, 92, 92, 97, 99, 101, 102, "…", 302, 308, 310, 318, 319]}}, "density_of_states": {"bin_width_cm-1": 20, "percent_of_modes": [0, 0, 0, 1, 2, 5, 8, 10, 10, 9, 10, 11, 12, 10, 7, 3, 1]}, "mean_frequency_cm-1": 204, "mean_frequency_by_element_cm-1": {"Ti": 210, "Se": 187}, "debye_temperature_of_the_mean_frequency_K": 392, "widest_gap_cm-1": 8, "branch_groups": [{"branches": 133, "range_cm-1": [0, 310], "kinetic_energy_percent": {"Ti": 73, "Se": 27}}, {"branches": 2, "range_cm-1": [318, 327], "kinetic_energy_percent": {"Ti": 68, "Se": 32}}], "zero_point_energy_meV_per_atom": 38.0, "vibrational_free_energy_meV_per_atom": {"50 K": 38, "100 K": 36, "200 K": 22, "298 K": -2, "600 K": -117, "1000 K": -329}, "vibrational_entropy_J_per_K_mol_atoms": {"50 K": 1.3, "100 K": 7.0, "200 K": 18.9, "298 K": 27.7, "600 K": 44.3, "1000 K": 56.9}, "isochoric_heat_capacity_J_per_K_mol_atoms": {"50 K": 3.9, "100 K": 13.0, "200 K": 20.7, "298 K": 22.9, "600 K": 24.4, "1000 K": 24.7}, "isochoric_specific_heat_at_298_K_J_per_g_K": 0.407, "mean_on_site_force_constant_N_per_m": {"Ti": 134, "Se": 183}, "rms_displacement_along_one_axis_at_298_K_Å": {"Ti": 0.073, "Se": 0.066}, "rms_displacement_along_one_axis_at_0_K_Å": {"Ti": 0.043, "Se": 0.036}, "rms_displacement_by_axis_at_298_K_Å": {"Ti": {"a": 0.073, "b": 0.074, "c": 0.073}, "Se": {"a": 0.067, "b": 0.064, "c": 0.066}}}, "structure": {"cell": {"a": 25.611, "b": 3.431, "c": 19.249, "beta": 117.97}, "sites": [["Ti", "2a", 0, 0, 0], ["Ti", "4i", 0.0033, 0, 0.2472], ["Ti", "4i", 0.0242, 0, 0.4335], ["Ti", "4i", 0.0839, 0, 0.935], ["Ti", "4i", 0.117, 0, 0.1963], ["Ti", "4i", 0.1173, 0, 0.7102], ["Ti", "4i", 0.1449, 0, 0.3958], ["Ti", "4i", 0.1606, 0, 0.5822], ["Ti", "4i", 0.1996, 0, 0.0991], ["Ti", "4i", 0.2117, 0, 0.93], ["Ti", "4i", 0.271, 0, 0.4652], ["Ti", "4i", 0.2779, 0, 0.2934], ["Ti", "4i", 0.2896, 0, 0.6554], ["Ti", "4i", 0.4026, 0, 0.1668], ["Ti", "4i", 0.4029, 0, 0.9374], ["Ti", "4i", 0.4319, 0, 0.4284], ["Ti", "4i", 0.4883, 0, 0.8745], ["Se", "4i", 0.304, 0, 0.8002], ["Se", "4i", 0.3097, 0, 0.1849], ["Se", "4i", 0.3309, 0, 0.0101], ["Se", "4i", 0.3904, 0, 0.5321], ["Se", "4i", 0.4098, 0, 0.7203], ["Se", "4i", 0.4694, 0, 0.321]], "relaxed_in": "r²SCAN", "starting_structure": "a calculated one from the Materials Project"}, "ground_state": {"method": "r²SCAN", "program": "dft", "energy_above_hull_meV_per_atom": 1, "magnetic_order": "antiferromagnetic"}, "notes_on_the_results": {"notes": ["Those differ slightly, which adds to the error of any difference between the runs, and can by itself fail a check.", "The zone's boundary is listed only where a wave doubles the cell. The softest mode there has 63% of its kinetic energy on Ti and 37% on Se, and moves the atoms mostly along a.", "The forces are those of its calculated antiferromagnetic order at 0 K.", "The dispersion's lines are in the reciprocal axes of the conventional cell, and run from Γ up to the wave that doubles the primitive cell. A point with * is interpolated, which is least sure for the lowest branches, and can make a real mode imaginary. On a superlattice under 10 Å across, a low mode with * can be off by half or more, as one was in our test of HfVGe. The moments make some equivalent directions unlike. Each line is only one of those, and its indices don't say which. Only the lowest and the highest modes are listed, and … stands for the rest."]}, "run_times": {"this_property": ["r²SCAN single point (90 atoms, 40 k-points, spin-polarised): 7.2 min on 16 vCPUs (Intel Xeon).", "r²SCAN single point, 695 runs (spin-polarised): from 3.5 min (90 atoms, 40 k-points) to 60 min (180 atoms, 32 k-points) on 32 vCPUs, summing to 209 h.", "r²SCAN single point (90 atoms, 64 k-points, spin-polarised): 5.9 h on 32 vCPUs (Intel Xeon).", "phonopy, phonon spectrum and thermal properties from given force constants (45 atoms): 7 s on 4 vCPUs (AMD EPYC).", "phonopy, phonon density of states from given force constants (45 atoms): 3 s on 4 vCPUs (AMD EPYC).", "phonopy, phonon dispersion from given force constants (45 atoms): 3 s on 4 vCPUs (AMD EPYC).", "Together these used 6865 vCPU-hours."]}}